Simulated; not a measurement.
{"formula": "Sr3(PO4)2", "space_group": "R-3m", "property": "the elastic constants, and the bulk, shear and Young's moduli", "method": {"name": "small strains, starting from the crystal as relaxed in BLYP", "program": "our DFT code", "run_in": "BLYP", "as_run": ["Our DFT code strained the relaxed crystal, in BLYP."], "in_general": "The cell is strained slightly along each independent direction, its atoms are relaxed, and the elastic constants are read from the stresses, in the ground state's own method and magnetic order. The moduli are Hill's means for a dense polycrystal at 0 K. They say how a perfect crystal gives at first, and nothing of when it yields or breaks. Our DFT code, VASP or ABINIT gives the forces and stresses, and our own scripts fit the constants to them. Outside our DFT code they also relax the atoms, and they correct VASP's stress for its cutoff."}, "notes": ["Our DFT code strained the relaxed crystal, in BLYP."], "structure": {"cell": {"a": 5.526, "c": 20.169}, "sites": [["Sr", "3a", 0, 0, 0], ["Sr", "6c", 0, 0, 0.208], ["P", "6c", 0, 0, 0.4061], ["O", "6c", 0, 0, 0.3294], ["O", "18h", 0.1544, 0.8456, 0.5678]], "relaxed_in": "BLYP", "starting_structure": "a measured one from the Crystallography Open Database"}, "values": {"bulk_modulus_in_GPa": 75, "shear_modulus_in_GPa": 30, "Young's_modulus_in_GPa": 79}, "notes_on_the_results": {"notes": ["Elastic constants in GPa (atoms relaxed under strains of about 1%, x along a and y in the plane of a and b): C₁₁ = 121, C₁₂ = 60.2, C₁₃ = 41.0, C₃₃ = 148, C₄₄ = 28.0, C₁₄ = −13.3.", "A polycrystal, by Hill's mean: bulk modulus 74.9 GPa, shear modulus 29.9 GPa, Young's modulus 79.2 GPa, Poisson's ratio 0.32."]}, "run_times": {"this_calculation": ["Our DFT code, BLYP relaxation in a fixed cell for the elastic constants, 4 runs (13 atoms, 128 k-points, 5 steps): 9 to 12 s each on 16 vCPUs, summing to 43 s.", "Our DFT code, BLYP relaxation in a fixed cell for the elastic constants (13 atoms, 128 k-points, 2 steps): 7 s on 4 vCPUs (AMD EPYC).", "Together these used 12 vCPU-minutes."]}}